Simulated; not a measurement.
{"formula": "Hg0.629Cd0.371Te", "space_group": "F-43m", "property": "random alloy", "of": {"alloy": "Hg1-xCdxTe", "x": 0.371}, "method": {"name": "r²SCAN+rVV10 on a special quasirandom cell of 70 atoms, at 0 K and without the entropy of mixing; the gap is HSE06's without spin–orbit coupling, self-consistent on one k-point, plus what a dense mesh adds in the end members, and with degenerate band edges averaged", "program": "The DFT code, and icet 4.0 for the arrangement", "known_error": "In our tests on 14 alloys of tetrahedral semiconductors, the gap (with spin–orbit coupling, where that was calculated) was on average 0.2 eV narrower than the measured one (mostly at low temperature); outside the nitrides the bowing was on average 0.1 eV off, and usually too small; and six alloys' interaction parameters lay on average 0.03 eV from those fitted to phase diagrams, usually above."}, "notes": ["The gap with spin–orbit coupling is HSE06's, less the 0.25 eV that the coupling takes from the end members' gaps in r²SCAN+rVV10, in proportion.", "HgTe's gap counts as negative, since its bands are inverted.", "The distances are means over each shared site's 4 nearest atoms.", "The formation energy is relative to solid Hg, hcp Cd and trigonal Te.", "Our list of phases has no other structure of this formula, so none was compared."], "values": {"band_gap_eV": 0.5, "band_gap_with_spin_orbit_eV": 0.25, "gap_type": "direct", "valence_top_at": "Γ", "conduction_bottom_at": "Γ", "bowing_at_this_x_eV": 0.1, "end_members_gaps_in_this_structure_eV": {"HgTe": -0.09, "CdTe": 1.57}, "mixing_energy_meV_per_atom": 3.6, "interaction_parameter_eV_per_shared_site": 0.031, "formation_energy_eV_per_atom": -0.29, "density_g_per_cm3": 7.07, "volume_Å3_per_atom": 34.69, "volume_above_vegards_law_percent": -0.1, "mean_nearest_neighbour_distances_Å": {"Hg–Te": 2.83, "Cd–Te": 2.82}}, "structure": {"cell": {"a": 6.523}, "sites": [[{"Hg": 0.629, "Cd": 0.371}, "4a", 0, 0, 0], ["Te", "4c", 0.25, 0.25, 0.25]], "relaxed_in": "r²SCAN+rVV10", "starting_structure": "one between the relaxed HgTe and CdTe, both begun in the structure of HgTe, which is a measured one from the Crystallography Open Database"}, "ground_state": {"method": "r²SCAN+rVV10", "program": "dft", "energy_above_hull_meV_per_atom": 4}, "notes_on_the_results": {"notes": ["r²SCAN+rVV10's own gap comes to 0.10 eV, which is too near zero to be told.", "The structure is the supercell's average, in HgTe's symmetry, and the atoms lie up to 0.03 Å from its sites. A learned potential took the relaxation's first steps, and DFT finished it."]}, "run_times": {"this_property": ["r²SCAN+rVV10 single point, 8 runs (2 atoms): from 2 s (8×8×8 k-mesh) to 38 s (9×9×9 k-mesh, spin-polarised, light settings) on 4 vCPUs, summing to 88 s.", "r²SCAN+rVV10 relaxation, 3 runs (2 atoms): from 6 s (5×5×5 k-mesh, 5 steps) to 98 s (11×11×11 k-mesh, 7 steps) on 4 vCPUs, summing to 2.0 min.", "r²SCAN+rVV10 relaxation (70 atoms, 2×2×2 k-mesh, 4 steps): 8.8 min on 16 vCPUs (AMD EPYC).", "r²SCAN+rVV10 single point with band energies, 7 runs (2 atoms): from 2 s (5×5×5 k-mesh, bands at 2 k-points) to 19 s (9×9×9 k-mesh, bands at 108 k-points) on 4 vCPUs, summing to 51 s.", "r²SCAN+rVV10 single point with band energies (70 atoms, 1 k-point, bands at 1 k-point): 68 s on 16 vCPUs (AMD EPYC).", "r²SCAN+rVV10 single point with density of states (2 atoms, 2,000 k-points): 17 s on 4 vCPUs (Intel Xeon).", "r²SCAN+rVV10+SOC single point with density of states (2 atoms, 2,000 k-points): 9 s on 16 vCPUs (Intel Xeon).", "r²SCAN+rVV10+SOC single point with band energies, 3 runs (2 atoms): from 13 s (35 k-points, bands at 1 k-point) to 50 s (2,000 k-points, bands at 8 k-points) on 4 vCPUs (Intel Xeon), summing to 77 s.", "The learned potential PET-MAD, relaxations of the shaken end members, with the choice of their supercell (70 atoms): 30 s on 4 vCPUs (Intel Xeon).", "HSE06 single point with band energies, 4 runs (2 atoms, bands at 1 k-point): from 8 s to 21 s (both of those: 6×6×6 k-mesh) on 16 vCPUs, summing to 57 s.", "icet and the learned potential PET-MAD, search for a special quasirandom structure, and its relaxation to start DFT from (70 atoms): 24 s on 4 vCPUs (Intel Xeon).", "HSE06 single point with unfolded bands (70 atoms, 1 k-point, bands at 1 k-point): 11 min on 32 vCPUs (AMD EPYC).", "Together these used 9.0 vCPU-hours.", "Of these, the runs added for a random alloy's supercell used 8.9 vCPU-hours.", "Its runs, timed or not, include those on its pure end members."]}}